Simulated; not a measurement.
{"formula": "KAl(BH4)4", "space_group": "Fddd", "property": "Seebeck coefficient against doping and temperature", "of": {"carriers": "holes"}, "method": {"name": "Boltzmann equation at a constant relaxation time, on HSE06's bands with spin–orbit coupling, as our own script fitted them to its levels and r²SCAN's", "program": "The DFT code and BoltzTraP2 26.3.1", "known_error": "In our only tests with gaps over 1 eV in r²SCAN, on three oxides and TiCoSb, whose gaps reach 2.2 eV, it fell short of all 14 measured coefficients, typically by a third."}, "notes": ["BoltzTraP2 interpolated the bands from 119 k-points that symmetry leaves distinct, and misses further points near the edges by about 4 meV.", "Each mass is that of one parabolic band with as many holes and the same conductivity or Seebeck coefficient.", "The values without an axis are for grains of all orientations side by side.", "While one sign of carrier conducts, the coefficient depends on how the relaxation time changes with energy, and not on its length. The second set of values has scattering in proportion to the density of states, which in doped crystals missed measurements by more, nearly always falling short, and sometimes had the wrong sign.", "Doping only moves the Fermi level in the static crystal's bands, which is crude at 10²¹ per cm³. Phonon drag and polarons are left out, and whether the crystal can be so doped or so heated isn't calculated.", "The remaining notes are on the crystal's structure and ground state.", "The gap in r²SCAN is typically 20 to 30% too narrow, by our tests."], "caution": "Some of these results are doubtful; see the notes after them.", "values": {"net_doping_per_cm3": [1e+18, 1e+19, 1e+20, 1e+21], "seebeck_coefficient_microvolt_per_K": {"300 K": [704, 505, 308, 122], "600 K": [786, 588, 390, 198], "900 K": [831, 632, 434, 239]}, "seebeck_coefficient_with_scattering_by_density_of_states_microvolt_per_K": {"300 K": [658, 460, 261, 68], "600 K": [739, 540, 343, 152], "900 K": [793, 595, 397, 204]}, "seebeck_coefficient_by_axis_microvolt_per_K": {"a": {"300 K": [692, 494, 296, 108], "600 K": [780, 581, 384, 194], "900 K": [827, 629, 431, 236]}, "b": {"300 K": [719, 521, 324, 134], "600 K": [791, 592, 394, 200], "900 K": [828, 630, 432, 235]}, "c": {"300 K": [729, 531, 333, 146], "600 K": [800, 602, 404, 208], "900 K": [842, 644, 446, 250]}}, "conductivity_over_relaxation_time_1e18_per_ohm_m_s": {"300 K": [0.0078, 0.078, 0.76, 6.2], "600 K": [0.0048, 0.048, 0.48, 4.2], "900 K": [0.0036, 0.036, 0.36, 3.3]}, "conductivity_over_relaxation_time_by_axis_1e18_per_ohm_m_s": {"a": {"300 K": [0.015, 0.15, 1.4, 11], "600 K": [0.0085, 0.085, 0.84, 7.3], "900 K": [0.0062, 0.062, 0.61, 5.6]}, "b": {"300 K": [0.0045, 0.045, 0.44, 3.9], "600 K": [0.003, 0.03, 0.3, 2.7], "900 K": [0.0023, 0.023, 0.22, 2.1]}, "c": {"300 K": [0.0041, 0.041, 0.41, 3.8], "600 K": [0.003, 0.03, 0.3, 2.7], "900 K": [0.0023, 0.023, 0.23, 2.2]}}, "fermi_level_below_the_valence_band_top_eV": {"300 K": [-0.16, -0.1, -0.04, 0.04], "600 K": [-0.38, -0.26, -0.14, -0.01], "900 K": [-0.61, -0.43, -0.25, -0.07]}, "conductivity_mass_in_electron_masses": {"300 K": [3.6, 3.6, 3.7, 4.5], "600 K": [5.8, 5.8, 5.9, 6.6], "900 K": [7.9, 7.9, 7.9, 8.5]}, "seebeck_mass_in_electron_masses": {"300 K": [5.1, 5.1, 5.0, 4.6], "600 K": [4.8, 4.8, 4.8, 4.7], "900 K": [4.5, 4.5, 4.5, 4.4]}, "highest_power_factor_over_relaxation_time_1e10_W_per_m_K2_s": {"300 K": 11, "600 K": 17, "900 K": 19}, "doping_at_that_power_factor_per_cm3": {"300 K": 5e+20, "600 K": 1e+21, "900 K": 1e+21}, "seebeck_coefficient_at_that_power_factor_microvolt_per_K": {"300 K": 180, "600 K": 198, "900 K": 239}, "gap_of_these_bands_eV": 7.95}, "structure": {"origin_choice": 2, "cell": {"a": 9.733, "b": 12.135, "c": 14.653}, "sites": [["K", "8a", 0.125, 0.125, 0.125], ["Al", "8b", 0.125, 0.125, 0.625], ["B", "32h", 0.0233, 0.3074, 0.9774], ["H", "32h", 0.0149, 0.0469, 0.8049], ["H", "32h", 0.013, 0.3437, 0.7914], ["H", "32h", 0.0535, 0.0003, 0.6787], ["H", "32h", 0.1116, 0.279, 0.2909]], "relaxed_in": "r²SCAN", "starting_structure": "a calculated one from the Materials Project"}, "ground_state": {"method": "r²SCAN", "program": "dft", "energy_above_hull_meV_per_atom": 0, "magnetic_order": "none"}, "notes_on_the_results": {"notes": ["The bands are r²SCAN's, corrected by a fit to HSE06's own levels at 38 k-points. Near the edges the fit misses a point that is left out of it by about 7 meV, on average.", "The bands have a gap of 7.95 eV, against a gap of 7.11 eV in r²SCAN with spin–orbit coupling.", "Within 0.3 eV of their top, the valence bands have maxima at Γ (one valley), at a point near k = (0.52, 0.02, 0.02) (2 valleys, 0.04 eV lower), at a point near k = (0.33, 1, 0) (2 valleys, 0.09 eV lower) and at a point near k = (0.43, 0, 1) (2 valleys, 0.17 eV lower). Here k is in the reciprocal axes of the conventional cell. Valleys with a barrier of under 15 meV between them count as one.", "The highest power factor is sought among the dopings of 10¹⁷ to 10²¹ per cm³ that give the coefficient the carriers' own sign, and leave the Fermi level within 0.5 eV of the gap. At 600 and 900 K it is still rising at one of those limits."]}, "run_times": {"this_property": ["r²SCAN+SOC single point with band energies, 4 runs (44 atoms, 3×3×3 k-mesh): from 14 s (bands at 7 k-points) to 46 s (bands at 124 k-points) on 16 vCPUs, summing to 1.8 min.", "Gaussian-process model of a hybrid's correction to the bands, 3 runs: 2 s each on 4 vCPUs (AMD EPYC), summing to 6 s.", "HSE06+SOC single point with band energies, 2 runs (44 atoms, 16 k-points, light settings): 2.9 min (bands at 18 k-points) and 3.2 min (bands at 13 k-points) on 16 vCPUs (Intel Xeon).", "BoltzTraP2, band interpolation and Boltzmann transport (44 atoms, 22 bands, 119 irreducible k-points): 7 s on 4 vCPUs (AMD EPYC).", "BoltzTraP2, band interpolation and search for valleys (44 atoms, 22 bands, 119 irreducible k-points): 4 s on 4 vCPUs (AMD EPYC).", "Together these used 2.1 vCPU-hours."]}}